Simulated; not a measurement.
{"material": "amorphous Y₀.₈B₀.₂O₁.₅ on GaN", "family": "amorphous insulators on GaN and silicon carbide", "design": {"channel": "GaN", "host": "Y", "guest": "B", "share": 0.2, "nitrogen": 0}, "what": "one cell of amorphous Y₀.₈B₀.₂O₁.₅", "formula": "Y32B8O60", "method": "Quenched from the melt with the learned potential PET-MAD, which also gave the vibrations, and relaxed with its cell in r²SCAN (our DFT code). The gap with vibrations is from one snapshot, so its difference from the gap at rest is noisy. A gap is at Γ. It passes over one filled level for every 20 anions, and up to as many empty ones that are spread over fewer than ten atoms. The optical permittivity is from r²SCAN in VASP.", "check_against_measurements": {"summary": "Barriers for holes were compared with 18 photoemission values from three groups, mostly of simple oxides on GaN. A change of insulator within one group's values was 0.63 eV off, against 1.03 eV for predicting no change, but among the metal oxides alone it was hardly better than predicting no change. Barriers for electrons failed the same check (1.6 eV off, no better than no change), and oxynitrides, the interface's own dipole and the other properties are unchecked.", "properties": {"barrier for holes": {"bar": "missed, with an error in a change of 0.63 eV, where 0.5 was allowed and predicting no change gives 1.03", "least_change_taken_as_resolved": "0.65 eV"}}, "failed": {"barrier for electrons": "an error in a change of 1.63 eV, against a bar of 0.50 and 1.60 for predicting no change"}}, "known_limit": "Against 12 measured cases on GaN and SiC, ten of this method's conduction edges were within about 0.8 eV, as often high as low. MgO's was about 3 eV too low, and that of an oxide of Al and Ti 1.5 eV too high. So a change in the barrier for electrons between insulators was no better than predicting none.", "caveats": ["By our own rule, a cell is partly crystallised if its cations' strongest Bragg peak is over half a perfect crystal's. Glassy ones have 0.15 to 0.4 of it, and some lie between.", "The hybrid's gaps of these glasses can miss those of real films by about 2 eV either way. Silica's is 9.9 eV against a measured 8.9 (Afanas'ev and Stesmans, 2000), and MgO's barriers on GaN are 2.3 eV for holes and 0.1 for electrons, against a measured 1.2 and 2.8 (Supardan and colleagues, 2019)."], "quench_ps": 13.8, "partly_crystallised": false, "density_g_cm3": 4.711, "optical_permittivity_zz": 3.56, "gap_ev": {"r2scan": 4.396, "hse06": 5.426, "dielectric_dependent_pbe0": 6.446, "dielectric_dependent_pbe0_with_vibrations": 6.082}, "cations": {"B": {"anions_around": 3.125, "median_bond_angstrom": 1.38}, "Y": {"anions_around": 6.688, "median_bond_angstrom": 2.31}}, "largest_force_left_ev_angstrom": 0.017, "structure_from_learned_potential": {"lattice_angstrom": [[11.118, 0.0, 0.0], [0.0, 11.118, 0.0], [0.0, 0.0, 11.118]], "sites_fractional": [["B", 0.0002, 0.3999, 0.8684], ["O", 0.2814, 0.6186, 0.1235], ["O", 0.4316, 0.6083, 0.902], ["Y", 0.0366, 0.6775, 0.7341], ["Y", 0.9392, 0.9062, 0.917], ["Y", 0.1328, 0.7485, 0.1352], ["Y", 0.9711, 0.5983, 0.4291], ["Y", 0.4206, 0.7002, 0.7192], ["O", 0.1504, 0.219, 0.5748], ["O", 0.5549, 0.8697, 0.2063], ["O", 0.5551, 0.1644, 0.453], ["Y", 0.6764, 0.003, 0.0725], ["O", 0.0367, 0.5171, 0.8859], ["Y", 0.2388, 0.5616, 0.92], ["O", 0.7115, 0.3767, 0.1144], ["Y", 0.4545, 0.7745, 0.0288], ["Y", 0.7083, 0.272, 0.2994], ["O", 0.3495, 0.3634, 0.5733], ["B", 0.5211, 0.2086, 0.0071], ["Y", 0.2653, 0.0239, 0.2411], ["O", 0.1742, 0.8274, 0.3195], ["O", 0.3786, 0.8513, 0.8484], ["Y", 0.0079, 0.9062, 0.3891], ["O", 0.8102, 0.1733, 0.7478], ["Y", 0.6949, 0.5349, 0.6817], ["B", 0.4041, 0.2941, 0.2534], ["O", 0.9066, 0.2704, 0.2445], ["O", 0.6359, 0.7239, 0.7222], ["Y", 0.4637, 0.4754, 0.4543], ["B", 0.8581, 0.084, 0.4885], ["B", 0.7477, 0.5042, 0.4333], ["O", 0.638, 0.812, 0.4446], ["Y", 0.3612, 0.7352, 0.3401], ["O", 0.8038, 0.8172, 0.0793], ["B", 0.3758, 0.9069, 0.5255], ["Y", 0.5336, 0.4745, 0.1189], ["O", 0.9901, 0.8999, 0.1427], ["Y", 0.2349, 0.9577, 0.9313], ["O", 0.2719, 0.3818, 0.86], ["O", 0.6098, 0.6494, 0.0841], ["Y", 0.0175, 0.1433, 0.7111], ["O", 0.9993, 0.5376, 0.6115], ["O", 0.2991, 0.8742, 0.1112], ["O", 0.3815, 0.983, 0.6198], ["O", 0.7736, 0.6047, 0.5021], ["Y", 0.0305, 0.2352, 0.4073], ["Y", 0.1599, 0.4198, 0.6213], ["O", 0.4784, 0.193, 0.6891], ["O", 0.035, 0.587, 0.2185], ["O", 0.67, 0.0206, 0.6892], ["O", 0.9269, 0.3432, 0.9548], ["O", 0.7386, 0.5186, 0.8745], ["Y", 0.4919, 0.0172, 0.7995], ["O", 0.184, 0.0946, 0.0766], ["O", 0.0847, 0.4219, 0.4158], ["Y", 0.4434, 0.3735, 0.76], ["Y", 0.6702, 0.7209, 0.2687], ["O", 0.0831, 0.0793, 0.3003], ["O", 0.1087, 0.7761, 0.9353], ["O", 0.8539, 0.0638, 0.0077], ["O", 0.598, 0.8804, 0.9385], ["O", 0.0322, 0.3348, 0.768], ["O", 0.5196, 0.6021, 0.3065], ["O", 0.2302, 0.6097, 0.7265], ["O", 0.2964, 0.5652, 0.3978], ["O", 0.9686, 0.7757, 0.5359], ["Y", 0.2815, 0.2532, 0.0105], ["O", 0.3523, 0.3696, 0.1657], ["Y", 0.5946, 0.9885, 0.3726], ["B", 0.782, 0.0534, 0.7311], ["O", 0.106, 0.3399, 0.1217], ["Y", 0.732, 0.3208, 0.9116], ["O", 0.5036, 0.3279, 0.9669], ["Y", 0.3623, 0.1698, 0.5307], ["O", 0.7001, 0.0905, 0.2434], ["O", 0.5022, 0.5346, 0.6402], ["O", 0.7892, 0.988, 0.4652], ["Y", 0.1972, 0.4704, 0.2497], ["O", 0.4617, 0.1634, 0.1034], ["O", 0.8265, 0.2033, 0.4738], ["Y", 0.7099, 0.7056, 0.9149], ["O", 0.6439, 0.3567, 0.7378], ["O", 0.8718, 0.7505, 0.809], ["O", 0.334, 0.2135, 0.3167], ["O", 0.6757, 0.4142, 0.479], ["Y", 0.9982, 0.1479, 0.1153], ["O", 0.3461, 0.1098, 0.8865], ["O", 0.9763, 0.0646, 0.5217], ["B", 0.8874, 0.8358, 0.168], ["O", 0.6078, 0.1453, 0.9433], ["O", 0.0764, 0.0295, 0.8489], ["Y", 0.6583, 0.2172, 0.607], ["O", 0.806, 0.4974, 0.3248], ["O", 0.3696, 0.7849, 0.5349], ["O", 0.8722, 0.791, 0.2827], ["Y", 0.7648, 0.825, 0.5994], ["O", 0.871, 0.9711, 0.7312], ["O", 0.3809, 0.9573, 0.4079], ["Y", 0.9183, 0.4362, 0.1395], ["O", 0.5128, 0.3434, 0.2918]]}, "structure_after_r2scan": {"lattice_angstrom": [[11.384, 0.092, 0.061], [0.092, 11.209, 0.124], [0.061, 0.124, 10.753]], "sites_fractional": [["B", 0.0033, 0.3984, 0.8676], ["O", 0.2774, 0.6236, 0.1416], ["O", 0.4317, 0.6028, 0.9222], ["Y", 0.0402, 0.6781, 0.7331], ["Y", 0.9467, 0.9048, 0.9164], ["Y", 0.1317, 0.7504, 0.1404], ["Y", 0.9671, 0.6016, 0.4227], ["Y", 0.4196, 0.7005, 0.7255], ["O", 0.1492, 0.2167, 0.5676], ["O", 0.57, 0.8733, 0.2058], ["O", 0.5549, 0.1661, 0.4486], ["Y", 0.6906, 0.9947, 0.0719], ["O", 0.0377, 0.5127, 0.8934], ["Y", 0.2404, 0.5595, 0.9283], ["O", 0.7077, 0.3808, 0.1075], ["Y", 0.4625, 0.7813, 0.038], ["Y", 0.7027, 0.2737, 0.2891], ["O", 0.3517, 0.3552, 0.5712], ["B", 0.5199, 0.2171, 0.0171], ["Y", 0.2568, 0.0248, 0.2477], ["O", 0.1636, 0.8248, 0.3304], ["O", 0.3858, 0.8516, 0.8559], ["Y", 0.9961, 0.9077, 0.3872], ["O", 0.8096, 0.1799, 0.7505], ["Y", 0.681, 0.5371, 0.677], ["B", 0.4109, 0.2817, 0.2243], ["O", 0.9027, 0.2692, 0.2343], ["O", 0.6346, 0.7221, 0.7265], ["Y", 0.4607, 0.4666, 0.4458], ["B", 0.8555, 0.0853, 0.4852], ["B", 0.7508, 0.4964, 0.4272], ["O", 0.6442, 0.8153, 0.4564], ["Y", 0.3408, 0.7232, 0.3456], ["O", 0.8122, 0.8108, 0.0745], ["B", 0.3811, 0.9062, 0.5256], ["Y", 0.5273, 0.4825, 0.1042], ["O", 0.9838, 0.8933, 0.1559], ["Y", 0.2389, 0.9586, 0.9311], ["O", 0.2729, 0.3847, 0.8565], ["O", 0.6145, 0.6527, 0.0892], ["Y", 0.016, 0.1481, 0.71], ["O", 0.0184, 0.544, 0.606], ["O", 0.3011, 0.8747, 0.1201], ["O", 0.3963, 0.9808, 0.6211], ["O", 0.7774, 0.5922, 0.5006], ["Y", 0.0227, 0.2341, 0.4007], ["Y", 0.1647, 0.4147, 0.6054], ["O", 0.4824, 0.1902, 0.6903], ["O", 0.0366, 0.5857, 0.2125], ["O", 0.6774, 0.0253, 0.6958], ["O", 0.9267, 0.3374, 0.9513], ["O", 0.7411, 0.518, 0.8704], ["Y", 0.498, 0.0162, 0.8043], ["O", 0.1807, 0.093, 0.0738], ["O", 0.0756, 0.4173, 0.4095], ["Y", 0.4423, 0.3681, 0.7578], ["Y", 0.665, 0.7163, 0.2833], ["O", 0.076, 0.0786, 0.2964], ["O", 0.1096, 0.7817, 0.9378], ["O", 0.8602, 0.0616, 0.0034], ["O", 0.6033, 0.8812, 0.9375], ["O", 0.0399, 0.3372, 0.7647], ["O", 0.5053, 0.6121, 0.3125], ["O", 0.2341, 0.6277, 0.7404], ["O", 0.2856, 0.552, 0.4111], ["O", 0.9601, 0.7767, 0.5402], ["Y", 0.2734, 0.2543, 0.0094], ["O", 0.3486, 0.3774, 0.1492], ["Y", 0.5962, 0.988, 0.3734], ["B", 0.786, 0.0606, 0.7366], ["O", 0.1062, 0.3388, 0.1184], ["Y", 0.7322, 0.3214, 0.9108], ["O", 0.5083, 0.3301, 0.9634], ["Y", 0.3681, 0.1671, 0.5239], ["O", 0.6964, 0.0927, 0.2387], ["O", 0.4928, 0.5344, 0.6387], ["O", 0.7936, 0.9881, 0.4592], ["Y", 0.1969, 0.4634, 0.2497], ["O", 0.4549, 0.1883, 0.1242], ["O", 0.8207, 0.2028, 0.4696], ["Y", 0.7161, 0.7046, 0.9161], ["O", 0.6392, 0.3578, 0.7356], ["O", 0.8738, 0.7556, 0.8055], ["O", 0.3319, 0.2153, 0.3068], ["O", 0.6713, 0.4126, 0.4688], ["Y", 0.9979, 0.1528, 0.1038], ["O", 0.355, 0.1083, 0.8983], ["O", 0.971, 0.0677, 0.521], ["B", 0.8863, 0.8233, 0.1725], ["O", 0.6013, 0.1429, 0.963], ["O", 0.0818, 0.031, 0.8463], ["Y", 0.6569, 0.2184, 0.6054], ["O", 0.8089, 0.494, 0.3156], ["O", 0.3683, 0.7861, 0.5386], ["O", 0.8673, 0.7731, 0.2888], ["Y", 0.7713, 0.8319, 0.6128], ["O", 0.8753, 0.9799, 0.7345], ["O", 0.3814, 0.9584, 0.4047], ["Y", 0.921, 0.4388, 0.1333], ["O", 0.5093, 0.3455, 0.2762]]}, "run_times": ["r²SCAN and HSE06 on the channel's crystal in our DFT code (4 atoms): 11 s on 16 vCPUs (Intel Xeon).", "melt, quench and vibrations of the glass with PET-MAD, 6 runs (100 atoms): 907 to 968 s each on 4 vCPUs (Intel Xeon).", "r²SCAN relaxation of the glass in our DFT code, 6 runs (100 atoms): 92 to 464 s each on 16 vCPUs (AMD EPYC, Intel Xeon).", "levels of the glass in our DFT code, once with HSE06 and twice with dielectric-dependent PBE0, 6 runs (100 atoms): 196 to 310 s each on 16 vCPUs (AMD EPYC, Intel Xeon).", "melt and quench of the insulator on the channel with PET-MAD, 10 runs (287 atoms): 517 to 1,696 s each on 16 vCPUs (AMD EPYC, Intel Xeon).", "r²SCAN relaxation of the stack in our DFT code, 10 runs (377 atoms): 477 to 1,384 s each on 16 vCPUs (Intel Xeon)."]}